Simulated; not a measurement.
{"material": "Pm-3m SrMg(100) on Pnma NiSi(111)", "family": "joints between two conductors", "design": {"substrate": "NiSi", "film": "SrMg", "fit": 1}, "method": "One abrupt interface between two stoichiometric slabs in vacuum, at 0 K, with the film strained to the substrate. Indices are on the axes of each space group's standard setting. Each crystal was relaxed beforehand in r²SCAN+rVV10 in VASP. The learned potential PET-MAD ranked its faces and endings, and with D3 chose the arrangement, and but for magnetic metals and some other magnets set the film's thinning and inner displacements and each slab's far face, which DFT holds as they are. r²SCAN+rVV10 in our DFT code (PAW, 480 eV, dipole correction) relaxed up to 6 Å on each side of the interface, and the same atoms of each slab alone, for up to three pairs of endings. The values are those of the pair with the highest work of separation less the cost of its two cuts, which is the potential's less what the bare slabs gain in DFT.", "check_against_measurements": {"summary": "The works were compared with published values for 30 pairs. The 6 pairs of solid elements, whose values rest on estimated surface energies, were 0.27 J/m² off (root mean square), but the 24 of a metal on a carbide, nitride or boride, mostly measured as liquid drops and then raised by 28% (the median by which the solid metals' calculated surface energies exceed their liquids' measured surface tensions), were 1.3 J/m² too high on average, and their differences hardly beat predicting none (1.15 against 1.26 J/m²). The work functions of 41 faces, nearly all of elements, were 0.31 eV off, and 0.11 eV too low on average. Works between other compounds, and the distance, are unchecked. About a fifth of the library was added after this comparison: most of its magnets, ordered alloys and semimetals, every crystal of over 24 atoms, and those with Pr, Nd or a noble gas.", "properties": {"work of separation": {"bar": "missed, with an error in a change of 1.18 J/m², against a bar of 0.45 and 1.44 for predicting no change", "least_change_taken_as_resolved": "1.45 J/m²"}, "contact potential": {"bar": "missed, with an error in a change of 0.41 eV, against a bar of 0.30 and 0.82 for predicting no change", "least_change_taken_as_resolved": "0.45 eV"}}}, "warnings": ["Nothing tests how far the two crystals would react in time, or whether this interface could be grown. Other faces, endings or oxygen contents can give very different values."], "caution": "Some of these results are doubtful; see the notes after them.", "substrate": {"formula": "NiSi", "space_group": "Pnma", "lattice_lengths_A": [5.109, 3.329, 5.567], "face": "(111)", "cells_in_the_ending": 1, "outer_planes_before_relaxing": "Ni₂, NiSi at 1.1 Å, NiSi₂ at 1.4 Å, Si at 1.8 Å", "on_the_relaxed_bare_face": "each element's outermost atom lies at a depth of 0.0 Å for Ni and 0.7 Å for Si", "bare_work_function_eV": 4.51}, "film": {"formula": "SrMg", "space_group": "Pm-3m", "lattice_lengths_A": [4.179, 4.179, 4.179], "face": "(100)", "cells_in_the_ending": 1, "outer_planes_before_relaxing": "Mg, Sr at 2.1 Å", "on_the_relaxed_bare_face": "each element's outermost atom lies at a depth of 0.0 Å for Mg and 0.2 Å for Sr", "note": "The lattice lengths are the unstrained crystal's, and the bare levels the strained film's.", "bare_work_function_eV": 3.09}, "fit": "9 cells of SrMg(100) on 4 of NiSi(111), with [010] along [1-10], in 151.9 Å² and 214 atoms; the film is strained by +0.3% and −3.7% in the plane and +2.1% along its normal", "values": {"work_of_separation_J_per_m2": 2.59, "shortest_distance_across_A": 2.47, "contact_potential_eV": -1.42}, "standard_errors": {}, "definitions": {"work_of_separation_J_per_m2": "The energy to part the interface into two relaxed slabs, with the film still strained.", "shortest_distance_across_A": "The shortest distance between an atom of the substrate and one of the film.", "contact_potential_eV": "The film's work function less the substrate's, on the bare faces that join."}, "search": ["the learned potential PET-MAD, with D3's dispersion, relaxed 48 placings of 6 pairs of endings, and has a work of separation of 2.61 J/m² for this one", "NiSi ends, before relaxing and in one cell of its face, in Ni₂, NiSi at 1.1 Å, NiSi₂ at 1.4 Å, Si at 1.8 Å", "SrMg ends, before relaxing and in one cell of its face, in Mg, Sr at 2.1 Å"], "other_endings": ["in the same DFT with NiSi ending in Ni, NiSi at 0.8 Å, NiSi₂ at 1.2 Å, Si at 1.5 Å (the cut goes through a plane of Ni₂, and leaves it partly filled, with Ni), which ranks 0.24 J/m² behind: contact potential −1.68 eV and work of separation 2.23 J/m², with a bare work function of 4.77 eV for NiSi and Mg–Ni nearest across (its joined cell's furthest atom, of Mg, moved 1.79 Å; less sure, for a rearranged joined cell, a rearranged bare slab and a slab that may have changed form)", "in the same DFT with NiSi ending in NiSi, NiSi₂ at 0.4 Å, Si at 0.8 Å, Ni₂ at 1.6 Å, which ranks 0.53 J/m² behind: contact potential −1.74 eV and work of separation 2.05 J/m², with a bare work function of 4.84 eV for NiSi and Mg–Ni nearest across (its joined cell's furthest atom, of Mg, moved 1.13 Å; less sure, for a rearranged bare slab and a slab that may have changed form)"], "bonding": "shortest distance across 2.47 Å (Mg–Ni, the film's atom first); contacts within 1.17 times their covalent radii and 0.7 Å of both atoms' shortest: Mg–Ni 17.1 per nm² at 2.47–2.99 Å, Mg–Si 9.9 per nm² at 2.60–2.93 Å, Sr–Ni 7.2 per nm² at 2.93–3.40 Å, Sr–Si 3.3 per nm² at 3.06–3.39 Å", "structure": {"cell_A": [[12.195, 0.0, 0.0], [-3.634, 12.453, 0.0], [0.0, 0.0, 36.0]], "symbols": "Si Ni Si Si Ni Si Ni Ni Si Ni Si Si Ni Si Ni Ni Si Ni Si Si Ni Si Ni Ni Si Ni Si Si Ni Si Ni Ni Si Ni Si Si Ni Si Ni Ni Si Ni Si Si Ni Si Ni Ni Si Ni Si Si Ni Si Ni Ni Si Ni Si Si Ni Si Ni Ni Si Ni Si Si Ni Si Ni Ni Si Ni Si Si Ni Si Ni Ni Si Ni Si Si Ni Si Ni Ni Si Ni Si Si Ni Si Ni Ni Si Ni Si Si Ni Si Ni Ni Si Ni Si Si Ni Si Ni Ni Si Ni Si Si Ni Si Ni Ni Si Ni Si Si Ni Si Ni Ni Si Ni Si Si Ni Si Ni Ni Si Ni Si Si Ni Si Ni Ni Si Ni Si Si Ni Si Ni Ni Si Ni Si Si Ni Si Ni Ni Sr Mg Sr Mg Sr Mg Sr Mg Sr Mg Sr Mg Sr Mg Sr Mg Sr Mg Sr Mg Sr Mg Sr Mg Sr Mg Sr Mg Sr Mg Sr Mg Sr Mg Sr Mg Sr Mg Sr Mg Sr Mg Sr Mg Sr Mg Sr Mg Sr Mg Sr Mg Sr Mg", "substrate_atoms": 160, "positions_from_the_learned_potential_A": [[3.08, 2.71, 6.57], [4.71, 1.14, 6.76], [1.3, 5.72, 6.74], [0.78, 0.24, 6.75], [3.52, 4.87, 7.01], [-0.73, 3.43, 7.14], [1.43, 3.71, 7.88], [2.39, 1.23, 8.2], [4.65, 1.58, 8.94], [0.24, 0.02, 9.11], [3.12, 4.47, 9.26], [0.68, 5.46, 9.29], [-0.72, 3.72, 9.51], [0.98, 2.19, 9.66], [3.22, 2.49, 10.43], [4.19, 0.01, 10.66], [0.33, 0.31, 11.39], [0.23, 5.01, 11.6], [4.92, 3.25, 11.75], [2.48, 4.25, 11.8], [1.07, 2.49, 11.95], [2.78, 0.96, 12.16], [5.02, 1.26, 12.86], [4.18, 5.0, 13.15], [0.32, 5.31, 13.89], [2.04, 3.8, 14.1], [0.63, 2.04, 14.25], [4.27, 3.0, 14.29], [2.87, 1.24, 14.47], [2.8, 5.99, 14.64], [0.72, 0.05, 15.38], [-0.15, 3.78, 15.63], [2.11, 4.24, 16.36], [3.8, 2.64, 16.58], [2.34, 0.96, 16.85], [-0.16, 1.82, 16.81], [2.81, 6.36, 16.92], [4.44, 4.74, 17.15], [0.56, 5.14, 17.73], [1.5, 2.76, 17.87], [1.26, 8.93, 6.57], [2.9, 7.37, 6.76], [-0.51, 11.94, 6.74], [-1.04, 6.46, 6.75], [1.71, 11.09, 7.01], [-2.54, 9.66, 7.14], [-0.39, 9.94, 7.88], [0.57, 7.45, 8.2], [2.83, 7.8, 8.94], [-1.58, 6.25, 9.11], [1.31, 10.7, 9.26], [-1.14, 11.68, 9.29], [-2.54, 9.94, 9.51], [-0.83, 8.42, 9.66], [1.4, 8.72, 10.43], [2.37, 6.23, 10.66], [-1.48, 6.54, 11.39], [-1.59, 11.24, 11.6], [3.1, 9.47, 11.75], [0.66, 10.48, 11.8], [-0.75, 8.71, 11.95], [0.96, 7.18, 12.16], [3.2, 7.49, 12.88], [2.36, 11.21, 13.12], [-1.51, 11.55, 13.87], [0.2, 9.99, 14.06], [-1.21, 8.23, 14.22], [2.44, 9.24, 14.31], [1.05, 7.48, 14.44], [0.92, 12.14, 14.55], [-1.07, 6.26, 15.41], [-2.02, 10.0, 15.52], [0.3, 10.31, 16.33], [2.04, 8.87, 16.62], [0.56, 7.17, 16.76], [-1.86, 8.07, 16.71], [4.49, 0.1, 16.76], [2.66, 11.11, 17.17], [-1.33, 11.31, 17.48], [-0.2, 8.89, 18.06], [9.18, 2.71, 6.57], [10.81, 1.14, 6.76], [7.4, 5.72, 6.74], [6.88, 0.24, 6.75], [9.62, 4.87, 7.01], [5.37, 3.43, 7.14], [7.53, 3.71, 7.88], [8.48, 1.23, 8.2], [10.74, 1.58, 8.94], [6.34, 0.02, 9.11], [9.22, 4.47, 9.26], [6.78, 5.46, 9.29], [5.38, 3.72, 9.51], [7.08, 2.19, 9.66], [9.31, 2.49, 10.43], [10.28, 0.01, 10.66], [6.43, 0.31, 11.39], [6.32, 5.01, 11.6], [11.01, 3.25, 11.75], [8.57, 4.25, 11.8], [7.16, 2.49, 11.95], [8.87, 0.96, 12.16], [11.12, 1.26, 12.87], [10.27, 5.01, 13.14], [6.41, 5.31, 13.91], [8.15, 3.79, 14.11], [6.72, 2.03, 14.21], [10.38, 3.01, 14.25], [8.97, 1.23, 14.43], [8.88, 5.98, 14.64], [6.77, 0.01, 15.3], [5.96, 3.75, 15.61], [8.21, 4.24, 16.38], [9.85, 2.65, 16.47], [8.39, 0.86, 16.71], [5.98, 1.72, 16.67], [8.9, 6.36, 16.92], [10.57, 4.73, 17.18], [6.6, 5.07, 17.69], [7.63, 2.65, 17.81], [7.36, 8.93, 6.57], [8.99, 7.37, 6.76], [5.58, 11.94, 6.74], [5.06, 6.46, 6.75], [7.8, 11.09, 7.01], [3.55, 9.66, 7.14], [5.71, 9.94, 7.88], [6.67, 7.45, 8.2], [8.93, 7.8, 8.94], [4.52, 6.25, 9.11], [7.41, 10.7, 9.26], [4.96, 11.68, 9.29], [3.56, 9.94, 9.51], [5.26, 8.42, 9.66], [7.5, 8.72, 10.43], [8.47, 6.23, 10.66], [4.62, 6.54, 11.39], [4.51, 11.24, 11.6], [9.2, 9.47, 11.75], [6.76, 10.48, 11.8], [5.35, 8.71, 11.95], [7.06, 7.18, 12.16], [9.29, 7.48, 12.86], [8.47, 11.21, 13.13], [4.6, 11.52, 13.86], [6.29, 9.99, 14.07], [4.89, 8.23, 14.26], [8.51, 9.2, 14.27], [7.13, 7.46, 14.47], [7.04, 12.16, 14.56], [5.05, 6.27, 15.47], [4.11, 10.02, 15.63], [6.38, 10.34, 16.34], [8.13, 8.86, 16.59], [6.72, 7.15, 16.97], [4.24, 8.07, 16.8], [10.63, 0.1, 16.77], [8.68, 11.07, 17.08], [4.87, 11.34, 17.67], [5.9, 8.93, 18.02], [7.55, 4.1, 29.43], [5.59, 6.17, 27.31], [7.56, 4.1, 25.19], [5.77, 5.76, 22.69], [8.33, 4.47, 19.96], [4.87, 6.54, 19.08], [7.7, 8.25, 29.43], [5.74, 10.32, 27.31], [7.7, 8.25, 25.19], [5.49, 10.45, 22.67], [7.34, 7.99, 20.6], [6.76, 11.07, 19.38], [7.84, 12.4, 29.43], [9.51, 2.02, 27.31], [7.84, 12.4, 25.19], [5.68, 2.66, 22.44], [10.01, 1.8, 22.28], [9.88, 1.52, 18.8], [3.49, 4.1, 29.43], [1.53, 6.17, 27.31], [3.49, 4.1, 25.19], [3.3, 7.3, 21.93], [2.89, 4.07, 20.2], [1.55, 7.09, 19.19], [3.63, 8.25, 29.43], [1.67, 10.32, 27.31], [3.64, 8.25, 25.19], [2.22, 10.5, 22.81], [3.53, 9.5, 19.61], [0.58, 11.25, 19.06], [3.77, 12.4, 29.43], [5.45, 2.02, 27.31], [3.78, 12.4, 25.19], [3.94, 0.34, 21.73], [7.06, 0.4, 19.98], [5.43, 2.96, 18.95], [-0.58, 4.1, 29.43], [9.66, 6.17, 27.31], [-0.57, 4.1, 25.19], [9.4, 6.21, 22.88], [0.36, 5.55, 22.11], [-1.39, 6.69, 19.09], [-0.43, 8.25, 29.43], [-2.39, 10.32, 27.31], [-0.43, 8.25, 25.19], [8.62, 10.84, 22.2], [-0.54, 9.17, 21.45], [-2.55, 9.57, 18.94], [-0.29, 12.4, 29.43], [1.38, 2.02, 27.31], [-0.29, 12.4, 25.19], [1.41, 1.99, 22.93], [1.05, 0.49, 19.7], [-0.42, 3.59, 19.48]], "relaxed_positions_A": [[3.08, 2.71, 6.57], [4.71, 1.14, 6.76], [1.3, 5.72, 6.74], [0.78, 0.24, 6.75], [3.52, 4.87, 7.01], [-0.73, 3.43, 7.14], [1.43, 3.71, 7.88], [2.39, 1.23, 8.2], [4.65, 1.58, 8.94], [0.24, 0.02, 9.11], [3.12, 4.47, 9.26], [0.68, 5.46, 9.29], [-0.72, 3.72, 9.51], [0.98, 2.19, 9.66], [3.22, 2.49, 10.43], [4.19, 0.01, 10.66], [0.33, 0.31, 11.39], [0.23, 5.01, 11.6], [4.92, 3.25, 11.75], [2.48, 4.25, 11.8], [1.07, 2.49, 11.95], [2.78, 0.96, 12.16], [5.02, 1.26, 12.86], [4.18, 5.01, 13.14], [0.32, 5.31, 13.9], [2.04, 3.8, 14.11], [0.63, 2.03, 14.27], [4.27, 3.02, 14.3], [2.87, 1.26, 14.48], [2.82, 6.01, 14.66], [0.73, 0.05, 15.41], [-0.13, 3.77, 15.65], [2.12, 4.26, 16.38], [3.81, 2.65, 16.58], [2.35, 0.97, 16.9], [-0.17, 1.8, 16.85], [2.82, 6.38, 16.92], [4.44, 4.74, 17.16], [0.56, 5.14, 17.72], [1.48, 2.78, 17.85], [1.26, 8.93, 6.57], [2.9, 7.37, 6.76], [-0.51, 11.94, 6.74], [-1.04, 6.46, 6.75], [1.71, 11.09, 7.01], [-2.54, 9.66, 7.14], [-0.39, 9.94, 7.88], [0.57, 7.45, 8.2], [2.83, 7.8, 8.94], [-1.58, 6.25, 9.11], [1.31, 10.7, 9.26], [-1.14, 11.68, 9.29], [-2.54, 9.94, 9.51], [-0.83, 8.42, 9.66], [1.4, 8.72, 10.43], [2.37, 6.23, 10.66], [-1.48, 6.54, 11.39], [-1.59, 11.24, 11.6], [3.1, 9.47, 11.75], [0.66, 10.48, 11.8], [-0.75, 8.71, 11.95], [0.96, 7.18, 12.16], [3.2, 7.49, 12.88], [2.37, 11.22, 13.12], [-1.5, 11.56, 13.89], [0.2, 9.99, 14.06], [-1.21, 8.23, 14.23], [2.45, 9.25, 14.31], [1.06, 7.49, 14.44], [0.92, 12.15, 14.56], [-1.06, 6.26, 15.42], [-2.01, 9.99, 15.53], [0.3, 10.32, 16.34], [2.05, 8.88, 16.62], [0.58, 7.16, 16.77], [-1.85, 8.08, 16.75], [4.5, 0.1, 16.76], [2.67, 11.11, 17.19], [-1.32, 11.32, 17.47], [-0.17, 8.88, 18.06], [9.18, 2.71, 6.57], [10.81, 1.14, 6.76], [7.4, 5.72, 6.74], [6.88, 0.24, 6.75], [9.62, 4.87, 7.01], [5.37, 3.43, 7.14], [7.53, 3.71, 7.88], [8.48, 1.23, 8.2], [10.74, 1.58, 8.94], [6.34, 0.02, 9.11], [9.22, 4.47, 9.26], [6.78, 5.46, 9.29], [5.38, 3.72, 9.51], [7.08, 2.19, 9.66], [9.31, 2.49, 10.43], [10.28, 0.01, 10.66], [6.43, 0.31, 11.39], [6.32, 5.01, 11.6], [11.01, 3.25, 11.75], [8.57, 4.25, 11.8], [7.16, 2.49, 11.95], [8.87, 0.96, 12.16], [11.13, 1.26, 12.87], [10.27, 5.02, 13.14], [6.41, 5.31, 13.93], [8.15, 3.79, 14.11], [6.72, 2.03, 14.22], [10.4, 3.02, 14.26], [8.98, 1.25, 14.43], [8.9, 5.98, 14.66], [6.78, 0.01, 15.3], [5.97, 3.74, 15.64], [8.22, 4.25, 16.4], [9.86, 2.65, 16.47], [8.4, 0.84, 16.73], [5.99, 1.69, 16.7], [8.92, 6.36, 16.91], [10.57, 4.74, 17.2], [6.59, 5.06, 17.68], [7.64, 2.64, 17.8], [7.36, 8.93, 6.57], [8.99, 7.37, 6.76], [5.58, 11.94, 6.74], [5.06, 6.46, 6.75], [7.8, 11.09, 7.01], [3.55, 9.66, 7.14], [5.71, 9.94, 7.88], [6.67, 7.45, 8.2], [8.93, 7.8, 8.94], [4.52, 6.25, 9.11], [7.41, 10.7, 9.26], [4.96, 11.68, 9.29], [3.56, 9.94, 9.51], [5.26, 8.42, 9.66], [7.5, 8.72, 10.43], [8.47, 6.23, 10.66], [4.62, 6.54, 11.39], [4.51, 11.24, 11.6], [9.2, 9.47, 11.75], [6.76, 10.48, 11.8], [5.35, 8.71, 11.95], [7.06, 7.18, 12.16], [9.29, 7.48, 12.86], [8.47, 11.22, 13.13], [4.6, 11.53, 13.88], [6.29, 9.99, 14.07], [4.9, 8.22, 14.27], [8.51, 9.22, 14.28], [7.14, 7.47, 14.48], [7.05, 12.17, 14.59], [5.07, 6.28, 15.5], [4.12, 10.01, 15.62], [6.4, 10.35, 16.36], [8.15, 8.87, 16.61], [6.75, 7.15, 17.01], [4.25, 8.09, 16.82], [10.64, 0.09, 16.79], [8.69, 11.06, 17.12], [4.88, 11.31, 17.67], [5.9, 8.93, 18.02], [7.53, 4.08, 29.54], [5.57, 6.16, 27.43], [7.54, 4.09, 25.3], [5.84, 5.87, 22.85], [8.32, 4.48, 19.98], [4.88, 6.55, 19.07], [7.67, 8.23, 29.54], [5.71, 10.31, 27.43], [7.68, 8.24, 25.3], [5.52, 10.36, 22.78], [7.38, 7.99, 20.58], [6.74, 11.08, 19.39], [7.82, 12.38, 29.54], [9.49, 2.0, 27.43], [7.82, 12.39, 25.3], [5.67, 2.74, 22.43], [10.0, 1.78, 22.32], [9.88, 1.52, 18.82], [3.46, 4.08, 29.54], [1.5, 6.16, 27.43], [3.47, 4.09, 25.3], [3.31, 7.28, 22.0], [2.9, 4.07, 20.19], [1.54, 7.05, 19.22], [3.61, 8.23, 29.54], [1.65, 10.31, 27.43], [3.61, 8.24, 25.3], [2.31, 10.5, 22.86], [3.51, 9.47, 19.63], [0.55, 11.23, 19.07], [3.75, 12.38, 29.54], [5.43, 2.0, 27.43], [3.76, 12.39, 25.3], [3.95, 0.32, 21.82], [7.05, 0.4, 19.98], [5.45, 2.95, 18.94], [-0.6, 4.08, 29.54], [9.64, 6.16, 27.43], [-0.6, 4.09, 25.3], [9.32, 6.18, 22.97], [0.32, 5.51, 22.16], [-1.38, 6.7, 19.1], [-0.46, 8.23, 29.54], [-2.42, 10.31, 27.43], [-0.45, 8.24, 25.3], [8.66, 10.84, 22.27], [-0.48, 9.16, 21.55], [-2.46, 9.62, 19.01], [-0.31, 12.38, 29.54], [1.36, 2.0, 27.43], [-0.31, 12.39, 25.3], [1.39, 1.96, 22.99], [1.06, 0.51, 19.74], [-0.41, 3.59, 19.46]], "largest_force_eV_per_A": 0.029}, "notes_on_the_results": {"warnings": ["The joined cell has rearranged, moving an atom of Mg in SrMg by 4.0 Å, and another search could end elsewhere.", "Alone, the slab of SrMg has rearranged, moving an atom of Mg by 4.0 Å, much as in the joined cell. Its bare levels are that slab's, and the work is measured against it.", "In the joined cell, through much of the slab of SrMg, some distances between neighbours have changed by about 0.8 Å beyond any strain, so it may no longer have the structure that is named."]}, "run_times": ["structure search with the learned potential PET-MAD and D3 (214 atoms): 708 s on 16 vCPUs (AMD EPYC).", "r²SCAN+rVV10 relaxation of a slab in our DFT code (214 atoms): 3,297 s on 16 vCPUs (AMD EPYC).", "r²SCAN+rVV10 single point of a slab in our DFT code (214 atoms): 1,323 s on 60 vCPUs (AMD EPYC).", "r²SCAN+rVV10 relaxation of a slab in our DFT code, 6 runs (54 to 214 atoms): 57 to 654 s each on 16 vCPUs (AMD EPYC, Intel Xeon).", "r²SCAN+rVV10 single point of a slab in our DFT code, 4 runs (54 to 160 atoms): 74 to 343 s each on 16 vCPUs (AMD EPYC).", "r²SCAN+rVV10 single point of a slab in our DFT code, 2 runs (214 atoms): 311 to 490 s each on 60 vCPUs (Intel Xeon)."]}